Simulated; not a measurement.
{"formula": "Ca3Zn4Ga2", "space_group": "C2/m", "property": "orbital make-up of the electronic states", "method": {"name": "r²SCAN, with Löwdin's projections of the states", "program": "our DFT code", "known_error": "In our tests on 61 crystals, our DFT code and VASP agreed within 0.05 eV on a centre and 1 point on a share nine times in ten, but another choice of orbitals often changes a share by 10 to 60% of itself, and typically moves a centre by 0.1 eV, or by 0.3 for an early metal's d and 0.7 for a metal's p."}, "notes": ["Our DFT code projects the states on free atoms' orbitals, made orthogonal by Löwdin's method, and our own script averages over energy, so counts and shares are approximate.", "A shell's centre is the mean energy of the middle 80% of its filled states, over all its element's atoms, and its marks are the means around their 10% and 90% points. Its count includes its share of the bonds, so a formally empty shell has one too.", "In our tests against measurement (in arXiv:1505.05245 and arXiv:2007.11150), r²SCAN put the d states of Zn and Cd 1.6 to 3.2 eV too high.", "Energies are from the Fermi level, and states are counted down to −17 eV. A shell may have gaps between its marks, so its centre is a mean and needn't be a level. Weight in a distant band can pull a mark far out, and the centre too.", "Densities of states are of both spins, and are converged to about 5%, except beside narrow peaks and in dips. Those at the Fermi level are averaged over about 0.1 eV, so beside a steep edge they take in its tail.", "The rest of the states lies in shells that aren't named, such as most elements' outer s, or in no orbital, as between the atoms. Most metals' empty p shells aren't projected on, so their neighbours' counts and shares take in part of that weight.", "The empty d shell of Ca is projected on for the shares, and not for the counts.", "The d shell of Ca is wide enough to take in part of the neighbours' states, so its weight at the Fermi level can be too high."], "structure": {"cell": {"a": 10.785, "b": 4.361, "c": 8.609, "beta": 107.76}, "sites": [["Ca", "2a", 0, 0, 0], ["Ca", "4i", 0.3861, 0, 0.6301], ["Zn", "4i", 0.0894, 0, 0.6345], ["Zn", "4i", 0.2828, 0, 0.9318], ["Ga", "4i", 0.2938, 0, 0.2428]], "relaxed_in": "r²SCAN", "starting_structure": "a calculated one from the Alexandria database"}, "values": {"filled_shells": {"Zn 3d": {"electrons_per_atom": 10.0, "centre_eV": -7.56, "lower_mark_eV": -8.0, "upper_mark_eV": -7.2}, "Ga 4s": {"electrons_per_atom": 1.6, "centre_eV": -6.48, "lower_mark_eV": -8.9, "upper_mark_eV": -2.6}, "Ga 4p": {"electrons_per_atom": 3.7, "centre_eV": -2.43, "lower_mark_eV": -6.0, "upper_mark_eV": -0.6}}, "states_at_the_fermi_level_per_eV_per_atom": 0.44, "mean_states_per_eV_per_atom_in_ranges_from_the_fermi_level": {"−1.5 to 0 eV": 0.43, "−0.3 to 0 eV": 0.48, "0 to 0.3 eV": 0.39, "0 to 1.5 eV": 0.44}, "shares_at_the_fermi_level_percent": {"Ca 3d": 42, "Ga 4p": 21, "Ga 4s": 1, "Zn 3d": 1, "the rest": 35}, "states_at_the_fermi_level_per_eV_per_atom_of_its_element": {"Ca 3d": 0.56, "Zn 3d": 0.009, "Ga 4s": 0.026, "Ga 4p": 0.42}}, "ground_state": {"method": "r²SCAN", "program": "our DFT code", "energy_above_hull_meV_per_atom": 81, "magnetic_order": "none"}, "notes_on_the_results": {"notes": ["Within 1.5 eV of the Fermi level the density of states, per eV and atom and averaged over about 0.1 eV, is highest (0.54) at +0.70 eV. Within 1.5 eV of the Fermi level it is lowest (0.27) at −0.75 eV.", "The remaining notes are on the crystal's structure and ground state.", "Another structure of this formula, one from Alexandria in space group C2/m too but with its atoms arranged differently, lies 59 meV per atom below the crystal."]}, "run_times": {"this_property": ["Our DFT code, r²SCAN single point with density of states, 2 runs (9 atoms, 405 k-points, 2,048-point k-mesh for the density of states): 43 to 67 s each on 16 vCPUs (Intel Xeon).", "Of these, the runs added for the analysis of the shells (methods run: r²SCAN) used 11 vCPU-minutes.", "Of these, the runs added for the analysis of the Fermi level (methods run: r²SCAN) used 18 vCPU-minutes.", "A calculation may also rest on runs that weren't added for it."]}}